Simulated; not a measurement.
{"formula": "NaSr2PuO6", "space_group": "P2_1/c", "property": "lattice thermal conductivity", "of": {"temperature_K": 600}, "method": {"name": "the phonons' Boltzmann equation with three-phonon, four-phonon and isotope scattering but none by spins, and wave-like tunnelling between branches, on forces from r²SCAN", "program": "The DFT code, phono3py 4.13 and FourPhonon 1.3, with our own scripts for the force constants"}, "notes": ["The crystal is taken as perfectly ordered, and any mixing of its elements on one kind of site, as in a solid solution, would usually lower the conductivity, and greatly if their masses differ widely.", "The conductivity is a mean over directions, for the perfect lattice as it is at 0 K, whether or not that survives to this temperature.", "The force constants were fitted to the forces in 70 randomly displaced supercells, with Born charges found by perturbation theory with PBEsol+U, on the crystal as relaxed in that, with a U of 4 eV on Pu.", "The forces are those of the ferromagnetic state that was calculated, at 0 K. Heat that the spins carry is left out, and so is their scattering of phonons. That scattering would lower the lattice's part, above all where the spins are disordered. In our test at 300 K, MnF₂, MnO and MnTe, and NiO and Fe₂O₃ with a U, came out at 0.7 to 1.4 times their measured conductivities, but Cr₂O₃ at 3.4 times.", "The strongest bonds set the cubic forces' share, which says little of a loosely held atom.", "The carriers' medians are weighted by the heat that each mode carries, and that of the free path needn't be the product of the other two. These medians follow whichever modes still carry the heat, so more scattering can raise them.", "Branches are counted from the lowest at each wavevector.", "The phonons' mesh has 315 wavevectors, and a listed mode's share of the heat is that of all its equivalent wavevectors together. The modes nearest Γ also stand for the longer waves that the mesh misses, so their shares, and those of the lowest frequencies, depend on the mesh. The four-phonon rates are sampled at random, so the lifetime and share of a mode that is scattered mostly that way can be far off.", "Tunnelling between branches is in the conductivity, and is left out of the shares of the heat and of the medians.", "The heat capacity and the diffusivity too are the vibrations' alone.", "Pu is taken as one isotope, and the defects that radioactive decay leaves in a real crystal, which lower its conductivity, are left out.", "Wavevectors q are in the reciprocal axes of the conventional cell.", "The vibrations are calculated without spin–orbit coupling, which can shift them with such heavy atoms.", "We haven't tested the vibrations of any compound of Np, Pu, Am or Cm against measurement.", "The remaining notes are on the crystal's structure and ground state.", "A partly filled 5f shell has several states in r²SCAN, and a calculation can end in one that is up to 0.1 eV per atom above the lowest, with another gap and another ranking of the magnetic orders.", "r²SCAN puts the filled 5f levels of plutonium too high and the empty ones too low, so the real gap may be much wider than r²SCAN's, as it was by 1.5 to 2 eV in our tests of three dioxides.", "With spin–orbit coupling a gap in r²SCAN is usually too narrow, so it needn't be nearer the real one than the gap without.", "r²SCAN can choose the wrong magnetic order, or give one to a crystal that really has none."], "caution": "Some of these results are doubtful; see the notes after them.", "values": {"conductivity_W_per_m_K": 1.3, "conductivity_by_axis_W_per_m_K": {"a": 1.4, "b": 1.2, "c": 1.3}, "isotopically_pure_conductivity_W_per_m_K": 1.3, "conductivity_in_100_nm_grains_W_per_m_K": 1.2, "conductivity_by_axis_within_one_100_nm_grain_W_per_m_K": {"a": 1.2, "b": 1.1, "c": 1.2}, "frequency_below_which_heat_is_carried_in_100_nm_grains_cm-1": {"50%": 51, "90%": 483}, "percent_of_heat_by_the_lowest_three_branches_in_100_nm_grains": 67, "lattice_thermal_diffusivity_mm2_per_s": 0.49, "isochoric_heat_capacity_MJ_per_m3_K": 2.68, "heat_carriers": {"median_free_path_nm": 8.1, "median_speed_km_per_s": 2.4, "median_lifetime_ps": 3.4, "percent_of_heat_capacity_that_carries_half_the_heat": 0.78}, "frequency_below_which_heat_is_carried_cm-1": {"50%": 47, "90%": 462}, "percent_of_heat_by_frequency_cm-1": {"0 to 100": 81, "100 to 200": 5, "200 to 300": 1, "300 to 400": 2, "400 to 500": 4, "500 to 600": 3, "over 600": 4}, "percent_of_heat_by_branch": {"1": 21, "2": 26, "3": 24, "4": 6, "5": 2, "6": 1, "7 to 60": 20}, "modes_that_carry_the_most_heat": [{"branch": 3, "at": "q = (0, 1/7, 0)", "equivalent_wavevectors": 2, "frequency_cm-1": 35, "speed_km_per_s": 4.2, "lifetime_ps": 8.8, "percent_of_heat": 3.0}, {"branch": 3, "at": "q = (1/9, 0, 0)", "equivalent_wavevectors": 2, "frequency_cm-1": 35, "speed_km_per_s": 4.3, "lifetime_ps": 9.4, "percent_of_heat": 3.0}, {"branch": 3, "at": "q = (1/9, 0, −1/5)", "equivalent_wavevectors": 2, "frequency_cm-1": 33, "speed_km_per_s": 4.4, "lifetime_ps": 9.0, "percent_of_heat": 2.9}, {"branch": 3, "at": "q = (1/9, 1/7, 0)", "equivalent_wavevectors": 4, "frequency_cm-1": 46, "speed_km_per_s": 3.8, "lifetime_ps": 5.3, "percent_of_heat": 2.4}, {"branch": 2, "at": "q = (0, 0, 1/5)", "equivalent_wavevectors": 2, "frequency_cm-1": 22, "speed_km_per_s": 2.7, "lifetime_ps": 18, "percent_of_heat": 2.3}, {"branch": 2, "at": "q = (1/9, 1/7, −1/5)", "equivalent_wavevectors": 4, "frequency_cm-1": 27, "speed_km_per_s": 2.5, "lifetime_ps": 12, "percent_of_heat": 2.3}, {"branch": 3, "at": "q = (1/9, 1/7, −1/5)", "equivalent_wavevectors": 4, "frequency_cm-1": 47, "speed_km_per_s": 4.1, "lifetime_ps": 3.9, "percent_of_heat": 2.0}, {"branch": 3, "at": "q = (0, 1/7, 1/5)", "equivalent_wavevectors": 4, "frequency_cm-1": 50, "speed_km_per_s": 4.0, "lifetime_ps": 3.8, "percent_of_heat": 1.9}], "heat_capacity_weighted_anharmonic_linewidth_percent_of_frequency": 7.9, "cubic_forces_at_classical_thermal_displacements_percent_of_harmonic": 19, "four_phonon_percent_of_heat_carrying_phonons_scattering": 18, "tunnelling_percent_of_conductivity": 31}, "structure": {"cell": {"a": 5.857, "b": 6.051, "c": 10.084, "beta": 124.8}, "sites": [["Na", "2a", 0, 0, 0], ["Sr", "4e", 0.2324, 0.0535, 0.7463], ["Pu", "2d", 0.5, 0, 0.5], ["O", "4e", 0.1791, 0.1816, 0.4561], ["O", "4e", 0.2629, 0.7283, 0.4402], ["O", "4e", 0.3713, 0.0409, 0.2714]], "relaxed_in": "r²SCAN", "starting_structure": "a calculated one from the Alexandria database"}, "ground_state": {"method": "r²SCAN", "program": "dft", "energy_above_hull_meV_per_atom": 0, "magnetic_order": "ferromagnetic", "kind_of_order_is_decided_in_this_method": false}, "notes_on_the_results": {"notes": ["The conductivity would be 18% higher without four-phonon scattering, and unchanged in the relaxation-time approximation.", "Our own correction for the longest sound waves, which phono3py's mesh samples poorly, gives 11% of the conductivity.", "The grains' walls are taken to scatter every phonon. The conductivity in grains includes 0.40 W/(m K) of tunnelling, which was calculated again with the walls' scattering added to the modes' widths. The values by axis within one grain include tunnelling.", "Tunnelling isn't calculated again for the mean values without four-phonon scattering and with one isotope of each element, but is held at 0.40 W/(m K).", "By the fitted force constants, the lowest optical mode at Γ is 63 cm⁻¹, with 49% of its kinetic energy on Pu, 35% on Sr and 16% on O; and the lowest mode of the waves that double the cell, at q = (0, 0, 1/2), is 47 cm⁻¹, moving the atoms mostly along a, with 48% of its kinetic energy on Pu, 32% on Sr and 18% on O. A mode can be low because its atoms are heavy, so these shares needn't show which atom is held most loosely.", "At 600 K its phonons are strongly damped. Heat then also shifts their frequencies, which is left out, and can change the value by a third or more.", "A separate calculation of its harmonic spectrum, by frozen waves, found no imaginary mode at its own wavevectors.", "The remaining notes are on the crystal's structure and ground state.", "The ground state's moments on plutonium are the spins alone, without the orbital moments that spin–orbit coupling brings. The real moments on plutonium, and their order, may be quite different, or they may vanish.", "The magnetic order is undecided, since the lowest states are too close to rank with confidence.", "The gap depends on the order: in r²SCAN and on the same k-points, another state, with opposed spins and no net moment, has a gap that is 0.08 eV wider."], "on_the_method": {"known_error": "In our test of r²SCAN near 300 K on 7 crystals with such strongly damped phonons, it was typically a factor of 1.4 from the measured value, and mostly too low. None of those was a metal or a magnet, or held hydrogen."}}, "run_times": {"this_property": ["Drawing of randomly displaced supercells: 2 s on 4 vCPUs (AMD EPYC).", "r²SCAN single point, 74 runs (spin-polarised): from 51 s (60 atoms, 4 k-points) to 9.2 min (100 atoms, 6 k-points) on 16 vCPUs, summing to 3.3 h.", "PBEsol+U single point, 4 runs (20 atoms, spin-polarised): from 32 s (24 k-points, light settings) to 46 s (36 k-points) on 4 vCPUs (Intel Xeon), summing to 2.6 min.", "PBEsol+U single point (20 atoms, 140 k-points, spin-polarised): 67 s on 16 vCPUs (Intel Xeon).", "PBEsol+U search for the lowest filling of the orbitals, 2 runs (20 atoms, 8 k-points, spin-polarised, light settings): 16 s to 2.8 min each on 4 vCPUs (Intel Xeon).", "PBEsol+U relaxation (20 atoms, 36 k-points, spin-polarised, 8 steps): 1.7 min on 16 vCPUs (Intel Xeon).", "PBEsol+U single point with band energies, 3 runs (20 atoms, 140 k-points, spin-polarised): from 21 s (bands at 22 k-points) to 64 s (bands at 97 k-points) on 16 vCPUs, summing to 2.1 min.", "PBEsol+U DFPT permittivity and Born charges with their ground state (20 atoms, 60 k-points, 96-point k-mesh for the field's response in a reduced basis, spin-polarised): 5.5 min on 16 vCPUs (Intel Xeon).", "phono3py and FourPhonon, phonon Boltzmann transport with three-phonon scattering and randomly sampled four-phonon processes, after a fit of force constants to given forces (20 atoms, 315 three-phonon q-points): 4.2 min on 16 vCPUs (AMD EPYC).", "Together these used 57 vCPU-hours."]}}